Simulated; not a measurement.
{"series": "Exchange of X in InMe2X with H2O, in the gas", "what_changes": "the ligand X", "about": "These values are gathered from the members' own records, and the series may have further members that aren't given here. A pair of members is compared in the methods that have both. The methods disagree on it if two put it in opposite orders, each by more than any stated margin, and it's otherwise too close to tell if one is within that margin. Signs are counted likewise. A percentage is null where the mean size is within the margin. Agreement between methods doesn't show that they're right.", "quantities": [{"quantity": "the reaction's enthalpy at 298 K, in kJ/mol", "methods_and_checks": ["Single points, in Gaussian bases, on PBE0-D3(BJ) structures, with shared vibrational and spin–orbit terms. CCSD(T) is in a triple-zeta basis, with MP2's correction to quadruple zeta. A member may never have been made. The check that follows covers only the members that are marked as within it. On 30 measured exchange enthalpies (nearly all the mean, per ligand, of replacing all of a centre's halides, methyls or hydrides with HF or water), ωB97M-V is off by a mean of 5 kJ/mol (11%), and passes the marks that were set beforehand."], "members": [{"member": "InMe3 (X = Me)", "ωB97M-V": -68.8, "PBE0-D3(BJ)": -66.1, "r²SCAN-D4": -78.8, "ωB97M(2)": -73.2, "CCSD(T)": -69.5}, {"member": "InMe2Cl (X = Cl)", "ωB97M-V": 93.9, "PBE0-D3(BJ)": 98.2, "r²SCAN-D4": 93.0, "ωB97M(2)": 90.7, "CCSD(T)": 91.3}, {"member": "InMe2(OiPr) (X = OiPr, isopropoxo)", "ωB97M-V": 1.6, "PBE0-D3(BJ)": 2.0, "r²SCAN-D4": 1.9, "ωB97M(2)": 2.9, "CCSD(T)": 5.6}, {"member": "InMe2(dmp) (X = dmp, 3-dimethylaminopropyl)", "ωB97M-V": 0.9, "PBE0-D3(BJ)": -1.5, "r²SCAN-D4": -10.1, "ωB97M(2)": 0.7, "CCSD(T)": 6.2}], "agreement": {"margin": 4.0, "all methods": {"on_each_member's_sign": {"agree": 2, "disagree": 1, "too_close_to_tell": 1}, "on_each_pair's_order": {"agree": 5, "disagree": 0, "too_close_to_tell": 1}}, "PBE0-D3(BJ) against ωB97M-V": {"on_each_member's_sign": {"agree": 2, "disagree": 0, "too_close_to_tell": 2}, "on_each_pair's_order": {"agree": 5, "disagree": 0, "too_close_to_tell": 1}, "mean_difference": 1.25, "mean_absolute_difference_as_percent_of_the_mean_size": 5.9, "mean_absolute_difference_in_changes_between_members_as_percent_of_their_mean_size": 4.6}, "r²SCAN-D4 against ωB97M-V": {"on_each_member's_sign": {"agree": 2, "disagree": 0, "too_close_to_tell": 2}, "on_each_pair's_order": {"agree": 5, "disagree": 0, "too_close_to_tell": 1}, "mean_difference": -5.4, "mean_absolute_difference_as_percent_of_the_mean_size": 13.4, "mean_absolute_difference_in_changes_between_members_as_percent_of_their_mean_size": 8.8}, "ωB97M(2) against ωB97M-V": {"on_each_member's_sign": {"agree": 2, "disagree": 0, "too_close_to_tell": 2}, "on_each_pair's_order": {"agree": 5, "disagree": 0, "too_close_to_tell": 1}, "mean_difference": -1.63, "mean_absolute_difference_as_percent_of_the_mean_size": 5.5, "mean_absolute_difference_in_changes_between_members_as_percent_of_their_mean_size": 4.1}, "CCSD(T) against ωB97M-V": {"on_each_member's_sign": {"agree": 2, "disagree": 0, "too_close_to_tell": 2}, "on_each_pair's_order": {"agree": 5, "disagree": 0, "too_close_to_tell": 1}, "mean_difference": 1.5, "mean_absolute_difference_as_percent_of_the_mean_size": 7.6, "mean_absolute_difference_in_changes_between_members_as_percent_of_their_mean_size": 5.8}}}, {"quantity": "the saddle point's enthalpy over the separate reactants at 298 K, in kJ/mol", "methods_and_checks": ["Single points, in Gaussian bases, on PBE0-D3(BJ) structures, with shared vibrational and spin–orbit terms. CCSD(T) is in a triple-zeta basis, with MP2's correction to quadruple zeta. A member may never have been made. The check that follows covers only the members that are marked as within it. A check on 9 measured activation energies (of β-hydride elimination from alkyls of B, Al and Ga, and of the decay of SiH4, Si2H6 and GeH4) missed its marks, as only 5 gave a saddle in PBE0. With ωB97M-V added for such saddles, 9 of the same cases give one, and ωB97M-V is off by a mean of 10 kJ/mol (6.3%), and most on Si2H6, whose saddle lies under its products. Its changes between like molecules are 83% off, and too few are clear for a verdict. Any complex of the two reactants isn't calculated here. Where a Lewis acid meets a base such as NH3 or H2O, the barrier from their complex can be higher by 100 kJ/mol or more."], "members": [{"member": "InMe3 (X = Me)", "ωB97M-V": 40.1, "PBE0-D3(BJ)": 32.6, "r²SCAN-D4": 18.1, "ωB97M(2)": 41.0, "CCSD(T)": 43.9}, {"member": "InMe2(OiPr) (X = OiPr, isopropoxo)", "note": "The saddle lies below the separate reactants, which first bind to each other. In enthalpy the saddle lies below the separate products, so parting those takes more than this barrier.", "ωB97M-V": -57.5, "PBE0-D3(BJ)": -60.9, "r²SCAN-D4": -68.8, "ωB97M(2)": -55.6, "CCSD(T)": -55.1}, {"member": "InMe2(dmp) (X = dmp, 3-dimethylaminopropyl)", "ωB97M-V": 73.9, "PBE0-D3(BJ)": 66.6, "r²SCAN-D4": 52.8, "ωB97M(2)": 76.9, "CCSD(T)": 79.5}], "agreement": {"margin": 4.0, "all methods": {"on_each_member's_sign": {"agree": 3, "disagree": 0}, "on_each_pair's_order": {"agree": 3, "disagree": 0}}, "PBE0-D3(BJ) against ωB97M-V": {"on_each_member's_sign": {"agree": 3, "disagree": 0}, "on_each_pair's_order": {"agree": 3, "disagree": 0}, "mean_difference": -6.07, "mean_absolute_difference_as_percent_of_the_mean_size": 10.6, "mean_absolute_difference_in_changes_between_members_as_percent_of_their_mean_size": 3.1}, "r²SCAN-D4 against ωB97M-V": {"on_each_member's_sign": {"agree": 3, "disagree": 0}, "on_each_pair's_order": {"agree": 3, "disagree": 0}, "mean_difference": -18.1, "mean_absolute_difference_as_percent_of_the_mean_size": 31.7, "mean_absolute_difference_in_changes_between_members_as_percent_of_their_mean_size": 8.1}, "ωB97M(2) against ωB97M-V": {"on_each_member's_sign": {"agree": 3, "disagree": 0}, "on_each_pair's_order": {"agree": 3, "disagree": 0}, "mean_difference": 1.93, "mean_absolute_difference_as_percent_of_the_mean_size": 3.4, "mean_absolute_difference_in_changes_between_members_as_percent_of_their_mean_size": 1.6}, "CCSD(T) against ωB97M-V": {"on_each_member's_sign": {"agree": 3, "disagree": 0}, "on_each_pair's_order": {"agree": 3, "disagree": 0}, "mean_difference": 3.93, "mean_absolute_difference_as_percent_of_the_mean_size": 6.9, "mean_absolute_difference_in_changes_between_members_as_percent_of_their_mean_size": 2.4}}}]}